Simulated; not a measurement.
{"formula": "Sr3SiO", "space_group": "Pnma", "property": "point defect", "of": {"defect": "La on Sr's site", "site": ["Sr", "4c", 0.0069, 0.25, 0.0559]}, "method": {"name": "r²SCAN+rVV10 supercell at one k-point, searched from several starting structures in PBEsol, corrected for its size, and set against HSE06's band edges", "program": "VASP 6.6.1, with our DFT code for the band edges and the permittivity, and pydefect 0.10.1 for the correction", "known_error": "Twenty donors' levels were 0.15 eV from measured ones on average, but the seven deeper than 0.1 eV were 0.4 off and the worst 1.4; formation energies were 0.5 eV off for Schottky and Frenkel pairs, nearly all in halides, and a like calculation of neutral oxygen vacancies was 0.8 eV off."}, "notes": ["Only the nearest neighbours are listed, so longer bonds may be left out."], "caution": "Some of these results are doubtful; see the notes after them.", "values": {"host_band_gap_eV": 0.7, "stable_charges": [1, 0], "transition_levels": [{"charges": "+1/0", "above_valence_band_eV": 0.7, "below_conduction_band_eV": 0.01, "kind": "shallow donor"}], "formation_energy_with_fermi_level_at_valence_band_top_eV": {"+1": -0.34, "0": 0.35}, "formation_energy_with_fermi_level_in_mid_gap_eV": 0.01, "growth_for_these_energies": {"favours_the_defect": "most", "chemical_potentials_from_elements_at_0_K_eV": {"La": -0.19, "Sr": 0.0}, "in_equilibrium_with": ["elemental Sr", "solid La₂O₃ from the Materials Project", "solid La₄Si₃ (structure by analogy)"]}}, "structure": {"cell": {"a": 7.099, "b": 10.046, "c": 7.103}, "sites": [["Sr", "4c", 0.0069, 0.25, 0.0559], ["Sr", "8d", 0.2237, 0.0289, 0.7234], ["Si", "4c", 0.4811, 0.25, -0.0042], ["O", "4a", 0, 0, 0]], "relaxed_in": "r²SCAN+rVV10", "starting_structure": "a measured one from the Crystallography Open Database"}, "ground_state": {"method": "r²SCAN+rVV10", "program": "our DFT code", "energy_above_hull_meV_per_atom": 0, "magnetic_order": "none"}, "notes_on_the_results": {"notes": ["Charges from +1 to −1 were calculated, in a supercell of 60 atoms whose images lie 10.0 Å apart. There, at one mean-value k-point, away from Γ, VASP relaxed nine defect structures with PBEsol, and then, with r²SCAN+rVV10, the best at each charge that the defect held. A relaxation stops, often at its first step in the second functional, once it is predicted to gain under 4 meV more in the first or 8 meV in the second, and that gain is counted. One that runs out of steps may have up to 50 meV left. The size correction (after Kumagai and Oba) uses a static permittivity of 24 to 28 by axis, from our DFT code's perturbation theory with r²SCAN. That functional gives this crystal a direct gap of only 0.50 eV, so the permittivity is a rough one, from a coarse k-mesh that avoids the points of high symmetry. Of two sites it is on the one that is lowest at a charge of +1, by 0.01 eV in PBEsol. Its other charges were started only there, and on another site its levels may differ.", "Aligned by the mean electrostatic potential, HSE06's valence-band top lies 0.18 eV below r²SCAN+rVV10's, and its conduction-band bottom 0.06 eV above r²SCAN+rVV10's, whose gap is 0.47 eV with the supercell's settings. Unless it is said below, a deep level stays put while those edges move, so its depth changes by that edge's shift.", "The level (+1/0) is shallow: no deeper state of its electron was found by a search that began in PBEsol, and a hydrogen-like model with a calculated band mass of 0.23 free-electron masses binds it by under 0.01 eV.", "At a charge of +1, it has 2 O at 2.43 Å and 2 Si at 3.07 to 3.20 Å, where Sr had 2 O at 2.54 Å and 2 Si at 3.19 to 3.39 Å.", "Where La has a partly filled d or f shell, its levels are less sure, since r²SCAN misplaces such a shell. At a charge of −1 the extra electrons spread widely from each of the search's usual starting structures that settled in PBEsol, whose conduction band lies too low. So three distorted starting structures were relaxed again at a k-point where that band lies 0.38 eV higher. None gave a settled structure with those electrons localised in the gap. A DX centre isn't ruled out.", "With the Fermi level at the valence-band top, the formation energy is 1.57 eV at a charge of −1. By these runs that charge is never stable, and in a larger cell the defect may not keep it.", "O₂ is taken as no richer than at 1000 K and 1 bar, and all else is at 0 K. With the Fermi level less than 0.34 eV above the valence-band top its energy is below zero, so it would form until it had pushed the Fermi level back.", "The remaining notes are on the crystal's structure and ground state.", "In r²SCAN+rVV10, a gap as narrow as this crystal's is often half the real one, or less."]}, "run_times": {"this_property": ["Our DFT code, r²SCAN single point, 2 runs (20 atoms): 13 s (24 k-points) and 24 s (72 k-points) on 4 vCPUs (AMD EPYC).", "Our DFT code, r²SCAN single point with band energies (20 atoms, 54 k-points, bands at 74 k-points): 15 s on 16 vCPUs (AMD EPYC).", "Our DFT code, r²SCAN single point with band energies, 2 runs (20 atoms): 17 s (54 k-points, bands at 5 k-points) and 17 s (32 k-points, bands at 4 k-points) on 4 vCPUs (AMD EPYC).", "Our DFT code, HSE06 single point (20 atoms, 32 k-points): 62 s on 32 vCPUs (AMD EPYC).", "Our DFT code, r²SCAN DFPT permittivity and Born charges with their ground state (20 atoms, 3×3×3 k-mesh): 3.2 min on 16 vCPUs (AMD EPYC).", "Our DFT code, r²SCAN DFPT Γ-point phonons with their ground state (20 atoms, 3×3×3 k-mesh): 28 min on 16 vCPUs (AMD EPYC).", "pydefect, finite-size charge corrections, 9 runs: 2 to 3 s each on 4 vCPUs (AMD EPYC), summing to 23 s.", "Its runs, timed or not, include those on the perfect crystal, and any on an element, but not those behind its hull of competing phases."]}}